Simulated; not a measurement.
{"formula": "Tl2MnBr4", "space_group": "P2_1/m", "property": "relaxed structure and formation energy", "method": {"name": "r²SCAN+U+rVV10 (U = 1.7 eV on Mn)", "program": "our DFT code", "known_error": "On oxides and halides with a U in our tests, it missed measured formation enthalpies by 0.03 eV per atom and volumes by 2% on average. Its competing phases and elements may have used any of our builds. Put on one zero, their energies agreed within 0.13 meV per atom in nine of ten, but about one magnetic run in fifty ended in another state."}, "notes": ["A learned potential took the relaxation's first steps, and DFT finished it. No distortion of lower symmetry was looked for, except any that an order of spins or orbitals brings, so the crystal may be unstable against one.", "The values with spin–orbit coupling rest on a further run, with no atom moved and the spins started along c. All the others leave it out. In our tests on six compounds, our DFT code and VASP differed by 0.01 eV per atom on average in the coupling's effect on the formation energy.", "The hull is built from a list of measured and predicted phases of these elements, in the same method. Most of those were relaxed by a learned potential and then loosely by DFT, which in a few left the potential's cell as it was.", "The energies of the metals with a U, and of O₂, F₂ and Cl₂, each have a shift that is fitted to measured formation enthalpies.", "A label such as Tl1 counts that element's sites, in the structure's order.", "The formation energy is relative to hcp Tl, Mn's fitted energy and solid Br₂.", "Our list of phases has no other structure of this formula, so none was compared.", "In our tests on five chlorides and bromides, the gap in r²SCAN with a U was up to 1.5 eV too narrow.", "With spin–orbit coupling a gap in r²SCAN+U+rVV10 is usually too narrow, so it needn't be nearer the real one than the gap without.", "r²SCAN+U+rVV10 can choose the wrong magnetic order, or give one to a crystal that really has none."], "structure": {"cell": {"a": 7.15, "b": 7.352, "c": 9.288, "beta": 109.24}, "sites": [["Tl", "2e", 0.2055, 0.25, 0.0438], ["Tl", "2e", 0.272, 0.25, 0.575], ["Mn", "2e", 0.7845, 0.25, 0.2081], ["Br", "2e", 0.5687, 0.25, 0.3696], ["Br", "2e", 0.6047, 0.25, 0.9272], ["Br", "4f", -0.0247, 0.0092, 0.7237]], "relaxed_in": "r²SCAN+U+rVV10 (U = 1.7 eV on Mn)", "before_relaxation": {"source": "a calculated one from the Alexandria database", "space_group": "P2_1/m", "cell": {"a": 7.577, "b": 7.616, "c": 9.249, "beta": 108.36}, "sites": [["Tl", "2e", 0.2215, 0.25, 0.0528], ["Tl", "2e", 0.261, 0.25, 0.5663], ["Mn", "2e", 0.7732, 0.25, 0.2017], ["Br", "2e", 0.5753, 0.25, 0.3714], ["Br", "2e", 0.5887, 0.25, 0.9264], ["Br", "4f", 0.0041, 0.0027, 0.7355]]}}, "values": {"formation_energy_eV_per_atom": -1.052, "energy_above_hull_meV_per_atom": 49, "band_gap_eV": 3.56, "gap_is_direct": false, "least_direct_gap_eV": 3.69, "density_g_per_cm3": 5.64, "volume_Å3_per_atom": 32.92, "magnetic_order": "antiferromagnetic", "kind_of_order_is_decided_in_this_method": true, "net_moment_μB_per_formula_unit": 0.0, "formation_energy_with_spin_orbit_eV_per_atom": -0.999, "band_gap_with_spin_orbit_eV": 3.14, "dimensions_of_bonding": 3, "is_polar": false, "nearest_neighbours_Å": {"Mn–Br": 2.48, "Tl–Br": 3.27}, "neighbours": {"Tl1": "8 Br (6 at 3.27 to 3.44 and 2 at 3.90 Å) and 2 Mn at 3.80 and 3.91 Å [1 more Br at 4.07 Å]", "Tl2": "8 Br (6 at 3.29 to 3.39 and 2 at 3.83 Å)", "Mn": "4 Br (1 at 2.48 and 3 at 2.50 Å) [MnBr₄ tetrahedron, angles 99 to 115°]", "Br1": "1 Mn at 2.48 Å and 4 Tl (1 at 3.27, 1 at 3.29 and 2 at 3.83 Å)", "Br2": "1 Mn at 2.50 Å and 4 Tl (1 at 3.35, 1 at 3.37 and 2 at 3.90 Å)", "Br3": "1 Mn at 2.50 Å and 4 Tl at 3.35 to 3.44 Å"}, "lowest_mixture_of_other_formulas": [{"formula": "TlMnBr3", "space_group": "Pnma", "share_of_atoms": 0.714, "formation_energy_eV_per_atom": -1.159, "structure_is_by_analogy": true}, {"formula": "TlBr", "space_group": "Pm-3m", "share_of_atoms": 0.286, "formation_energy_eV_per_atom": -0.954, "structure_is_from": "the Materials Project"}], "energy_above_that_mixture_meV_per_atom": 49}, "notes_on_the_results": {"notes": ["Through its 8 Br, Tl1 shares faces with 2 Tl, edges with 6 Tl and 4 Mn, and corners with 6 Tl. Through its 8 Br, Tl2 shares faces with 2 Tl, edges with 6 Tl and 3 Mn, and corners with 6 Tl and 2 Mn. Through its 4 Br, Mn shares edges with 7 Tl, and corners with 2 Tl.", "Occupations of the d shells' natural orbitals, out of 1 for each spin, with U = 1.7 eV on Mn: Mn, majority 1.00 × 2, 0.99 × 3 and minority 0.09, 0.08 × 2, 0.04 × 2.", "The band gap is indirect, from Γ to a point near k = (0.5, 0.3, 0). The least direct gap lies at a point near k = (0.5, 0.28, −0.01). Here k is in the reciprocal axes of the conventional cell."]}, "run_times": {"relaxation_and_ground_state": ["Our DFT code, r²SCAN+U+rVV10 single point, 9 runs (spin-polarised): from 4 s to 10 s (both of those: 28 atoms, 9 k-points, light settings) on 16 vCPUs, summing to 61 s.", "Our DFT code, r²SCAN+U+rVV10 single point, 6 runs (14 atoms, spin-polarised, light settings): from 10 s to 18 s (both of those: 18 k-points) on 4 vCPUs (Intel Xeon), summing to 80 s.", "Our DFT code, r²SCAN+U+rVV10 relaxation, 3 runs (14 atoms, spin-polarised): from 10 s (90 k-points, 2 steps) to 18 s (3×3×3 k-mesh, 8 steps) on 16 vCPUs (AMD EPYC), summing to 43 s.", "Our DFT code, r²SCAN+U+rVV10 single point with band energies, 4 runs (14 atoms, spin-polarised): from 13 s (18 k-points, bands at 15 k-points) to 61 s (90 k-points, bands at 47 k-points) on 16 vCPUs, summing to 2.2 min.", "Our DFT code, r²SCAN+U+rVV10+SOC single point with band energies, 2 runs (14 atoms, 18 k-points): 15 s (with a search for the band edges over many further k-points) and 48 s (bands at 15 k-points) on 16 vCPUs.", "Together these used 86 vCPU-minutes."]}}